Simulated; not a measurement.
{"formula": "AuTe2Se", "space_group": "C2/m", "property": "Bader charges", "method": {"name": "r²SCAN+rVV10, with Bader's analysis of the density", "program": "our DFT code", "known_error": "In our tests on over 100 crystals, our DFT code's and VASP's mean charges of an element differed by 0.01 e in the median, and by about 0.3 e at most, in perchlorates, where our DFT code's match a calculation with all the electrons."}, "notes": ["A Bader charge is not an oxidation state: in a salt it's usually smaller, and in an alloy it also counts how the atoms share the space.", "Our own script averages the atoms' charges, and gives any maximum of the density on a bond between two like atoms of a non-metal or metalloid to those atoms.", "Electrons between the atoms, as in an electride, count as an atom's unless the density has a maximum there.", "The values leave out spin–orbit coupling."], "values": {"mean_charges_e": {"Au": -0.33, "Te": 0.35, "Se": -0.37}, "mean_basin_volumes_Å3": {"Au": 22.4, "Te": 26.1, "Se": 26.4}}, "structure": {"cell": {"a": 7.258, "b": 4.068, "c": 7.113, "beta": 106.12}, "sites": [["Au", "2a", 0, 0, 0], ["Te", "4i", 0.2886, 0, 0.7795], ["Se", "2d", 0, 0.5, 0.5]], "relaxed_in": "r²SCAN+rVV10", "starting_structure": "a calculated one from the Alexandria database"}, "ground_state": {"method": "r²SCAN+rVV10", "program": "our DFT code", "energy_above_hull_meV_per_atom": 96, "magnetic_order": "none"}, "run_times": {"this_property": ["Our DFT code, r²SCAN+rVV10 single point with Bader charges (4 atoms, 2,048 k-points): 39 s on 16 vCPUs (Intel Xeon)."]}}